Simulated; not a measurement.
{"formula": "PbSe", "space_group": "Fm-3m", "property": "the optical frequencies, with the atoms that move in each", "method": {"name": "lattice dynamics at Γ, starting from the crystal as relaxed in rVV10", "program": "VASP 6.6.1", "run_in": "rVV10", "as_run": ["VASP calculated the vibrations at Γ from displacements in rVV10, for the relaxed crystal."], "in_general": "The harmonic frequencies at the zone centre of the primitive cell are calculated in the ground state's own method and magnetic order, for a metal or an insulator. They leave out the longitudinal shift, anharmonicity and the rest of the zone, so they can't show that a crystal is stable. Against 15 or more crystals' measurements, r²SCAN's and HSE06's highest frequency was typically 2 or 3% off, more if soft. Our DFT code gives the force constants, or VASP the forces on displaced atoms, from which our own scripts take them. The scripts impose the crystal's symmetry and the acoustic sum rule, and find the modes."}, "notes": ["VASP calculated the vibrations at Γ from displacements in rVV10, for the relaxed crystal."], "structure": {"cell": {"a": 6.251}, "sites": [["Pb", "4a", 0, 0, 0], ["Se", "4b", 0.5, 0.5, 0.5]], "relaxed_in": "rVV10", "starting_structure": "a measured one from the Crystallography Open Database"}, "values": {"lowest_optical_vibration_at_Γ_in_cm⁻¹": 42, "highest_vibration_at_Γ_without_the_longitudinal_shift_in_cm⁻¹": 42}, "notes_on_the_results": {"notes": ["Optical vibrations at Γ in cm⁻¹: 42 (×3). Its kinetic energy is 72% Se and 28% Pb. In a polar crystal these are the transverse frequencies.", "Each element's frequency in cm⁻¹, if one of its atoms moved in every primitive cell, all in step, with the other atoms held, as a root mean square over sites and directions: Pb 22 and Se 35. The root mean square of all the frequencies at Γ, with the three acoustic ones as zero, is 29 cm⁻¹."]}, "run_times": {"this_calculation": ["VASP, rVV10 forces in one displaced cell for Γ phonons, 4 runs (2 atoms): from 28 s (9×9×9 k-mesh) to 2.4 min (14×14×14 k-mesh) on 16 vCPUs, summing to 5.8 min."]}}